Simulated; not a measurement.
{"material": "amorphous SiO₂/largely crystalline HfO₂ with an oxide layer of 75% Te and 25% Sr", "family": "dipole layers between amorphous silica and largely crystalline hafnia", "design": {"dopant": "Sr", "codopant": "Te", "share": 75}, "added_cations_1e14_per_cm2": {"Sr": 1.81, "Te": 5.44}, "method": "Learned potentials made this structure. NEP89 quenched the two films, and PET-MAD relaxed them, and then, with every mass set to 25 u, melted the middle of the stack at 5000 K, held it at 3200 K for 4.5 ps, cooled it to 1400 K in 9 ps and then to 100 K, and relaxed it. r²SCAN at 500 eV (PAW, Γ point, dipole correction) then relaxed it for up to 12 steps, towards 0.12 eV/Å. Atoms tagged 0 stayed where the potentials put them, and those tagged 2 moved as one body. The undoped stacks' and crystalline oxides' values were calculated beforehand in the DFT code, with the same PAW files. A threshold shift is the vacuum step of a blank, which is the same stack with a layer of HfO₂, less this stack's.", "check_against_measurements": "This method missed its check: for six elements, differences between mean shifts were 0.32 V off, where 0.25 was allowed and predicting no change gives 0.44. That supports a large change's direction, and not its size. The other quantities are unchecked. Measured with Sr alone, in other stacks: the most negative of five caps of unknown dose (Kirsch et al., Applied Physics Letters, 2008), whose shifts were 0.25 to 0.6 V in size (Sivasubramani et al., VLSI Symposium 2007). No measured shift was compared for Te.", "limits": "There is no silicon channel, gate metal or fixed charge, and the layer was put at the interface by hand. The potentials have no explicit long-range electrostatics. PET-MAD's energies favour large dipoles more than r²SCAN's do, so it probably exaggerates differences between layers. The slab's free faces can set its gap. The melt's height is fixed by an assumed volume for each oxide, which the added thickness mostly repeats.", "note": "This is one small glass. Its step scatters from glass to glass by 0.6 to 1.2 V, depending on the layer, so only the mean of many is a prediction. A state's shares are as the DFT code divides it among the atoms, and another division would give other shares.", "zero_of_the_shifts": "The blank only adds HfO₂ to HfO₂, which should shift nothing, yet its vacuum step lies 0.26 ± 0.05 V from that of the stack with no layer, for an unknown cause. So the zero of these shifts is unsure by about that much, and those from the blank were mostly more negative than the measured ones.", "threshold_shift_of_all_cells_V": {"mean": -0.873, "standard_error": 0.079, "cells": 127, "mean_from_the_stack_with_no_layer": -0.61}, "r2SCAN": {"vacuum_step_hafnia_less_silica_eV": 0.348, "slab_gap_eV": 2.663, "highest_filled_state_shares": {"O": 0.8, "Si": 0.01, "Hf": 0.02, "Sr": 0.0, "Te": 0.18}, "lowest_empty_state_shares": {"O": 0.47, "Si": 0.05, "Hf": 0.0, "Sr": 0.0, "Te": 0.48}, "threshold_shift_V": -1.45, "largest_force_left_eV_per_angstrom": 0.1, "dopants": {"Sr": {"effective_coordination_number": 5.14, "oxygen_bond_angstrom": 2.553, "share_of_its_oxygens_on_Si": 0.2, "share_of_its_oxygens_on_Hf": 0.6}, "Te": {"effective_coordination_number": 3.5, "oxygen_bond_angstrom": 1.959, "share_of_its_oxygens_on_Si": 0.37, "share_of_its_oxygens_on_Hf": 0.37}}, "Si_O_Si_bridges": 44, "oxygens_on_one_Si": 8, "O_O_bonds": 0}, "structure_from_the_learned_potentials": {"cell_angstrom": [10.5, 10.5, 30.0], "elements": "O Si O Si O O Si Si O Si O Si O O O O Si O O O O Si Si O O O Si O O O O O Si O O O O Si O O O O Si O O Si Si Si O O O Si O O Si O O O O O O Si Si O O O O O Si Si Si Si O O O O O Hf O Hf O Hf O O O O Hf O O O Hf O O O Hf Hf O O O O O Hf O O O Hf O O O O O Hf Hf Hf Hf Hf Hf O O Hf O O O O Hf Hf O Hf O O Hf O Hf O O O O Hf Hf Hf O O O O O O Sr O O O O O Te O Te Te O Sr O O O O Te Te Te O", "tags": "1100011110000011101010000110011010101000100101000000110010011111111111001212111211112212122112111112212212221221121221222122121222221111221212111111111111111111111111", "positions_angstrom": [[1.185, 9.909, 10.475], [9.493, 0.986, 11.557], [5.775, 4.204, 5.684], [0.482, 7.724, 6.328], [7.397, 4.171, 7.694], [2.688, 3.593, 10.068], [6.74, 1.141, 10.766], [2.966, 8.49, 12.45], [7.253, 3.943, 14.925], [7.151, 4.893, 6.247], [1.87, 5.605, 8.563], [2.647, 4.184, 8.573], [4.549, 8.046, 6.585], [10.038, 4.964, 7.559], [6.795, 2.417, 9.759], [7.57, 5.377, 10.473], [6.468, 6.488, 9.966], [0.224, 9.252, 5.783], [7.521, 7.748, 9.925], [6.677, 8.81, 7.698], [7.932, 1.308, 11.841], [1.114, 0.074, 6.236], [10.056, 5.0, 5.928], [2.691, 8.866, 8.488], [0.391, 0.531, 7.604], [3.762, 4.801, 12.053], [2.715, 3.64, 11.674], [0.072, 7.45, 7.903], [1.223, 1.496, 5.454], [10.17, 5.784, 10.055], [1.343, 4.058, 12.383], [8.544, 4.627, 5.423], [3.871, 0.773, 11.727], [0.797, 4.043, 5.447], [10.406, 3.777, 14.598], [3.434, 2.932, 5.739], [6.86, 10.261, 9.926], [5.918, 7.465, 7.216], [4.088, 4.281, 7.838], [10.306, 6.548, 5.445], [3.811, 7.31, 13.168], [8.363, 1.619, 7.789], [0.286, 5.98, 8.584], [9.273, 4.37, 12.186], [2.669, 10.062, 6.289], [4.672, 6.058, 12.514], [9.507, 0.617, 8.411], [7.537, 9.067, 9.044], [5.611, 6.534, 8.509], [2.092, 7.518, 6.276], [8.942, 9.605, 8.516], [4.738, 3.371, 6.641], [10.319, 1.973, 12.536], [9.737, 1.162, 9.955], [7.131, 2.637, 8.179], [1.788, 3.089, 7.701], [8.252, 0.25, 15.998], [5.706, 2.26, 7.412], [6.842, 6.506, 6.279], [5.566, 5.48, 13.719], [5.449, 1.089, 11.743], [10.428, 3.552, 12.997], [10.469, 4.61, 16.06], [5.417, 6.602, 11.183], [3.142, 2.143, 12.186], [3.569, 0.307, 10.198], [3.47, 10.033, 12.761], [3.164, 8.27, 10.864], [2.637, 9.505, 9.927], [9.015, 5.655, 11.233], [1.808, 2.898, 6.063], [3.081, 8.616, 6.923], [7.36, 5.403, 18.981], [2.107, 9.002, 24.573], [2.104, 2.769, 20.671], [5.608, 9.0, 24.569], [3.728, 3.008, 18.74], [0.412, 6.871, 20.474], [7.409, 0.092, 19.006], [3.858, 2.603, 24.135], [1.438, 4.417, 16.764], [3.819, 1.658, 20.432], [9.104, 0.185, 20.919], [3.876, 5.518, 18.784], [3.86, 4.072, 22.744], [7.36, 4.071, 22.753], [5.597, 4.186, 19.175], [2.116, 6.56, 24.517], [2.202, 7.977, 20.716], [0.357, 4.075, 22.756], [7.357, 2.598, 24.139], [0.46, 8.282, 19.021], [5.569, 0.194, 20.837], [9.107, 6.558, 24.524], [3.902, 6.878, 20.349], [0.347, 1.612, 20.454], [3.873, 0.346, 18.881], [9.7, 8.547, 16.924], [2.137, 5.447, 20.819], [2.111, 3.751, 24.565], [7.362, 1.346, 22.553], [5.55, 9.55, 19.044], [3.866, 6.601, 22.558], [0.35, 1.349, 22.558], [0.28, 5.522, 18.994], [5.61, 5.19, 23.041], [0.355, 9.321, 22.759], [7.361, 6.599, 22.562], [5.923, 1.756, 15.318], [3.856, 9.321, 22.752], [9.106, 3.75, 24.573], [9.142, 4.16, 19.262], [1.987, 4.205, 19.143], [3.859, 7.852, 24.145], [2.117, 9.459, 19.212], [0.357, 7.854, 24.152], [9.108, 5.191, 23.048], [2.135, 0.216, 20.868], [5.609, 1.307, 24.505], [7.358, 7.851, 24.149], [3.857, 1.346, 22.553], [0.304, 0.256, 18.992], [7.36, 9.318, 22.754], [5.609, 6.557, 24.518], [9.204, 9.446, 19.233], [0.356, 2.603, 24.143], [7.664, 8.07, 18.52], [5.609, 10.434, 23.036], [0.36, 6.602, 22.567], [9.106, 9.002, 24.577], [2.106, 10.438, 23.042], [5.605, 3.749, 24.565], [7.406, 6.817, 20.406], [5.736, 7.995, 20.4], [9.086, 2.709, 20.721], [9.1, 5.449, 20.922], [2.106, 1.311, 24.509], [9.106, 10.438, 23.042], [7.369, 1.525, 20.438], [2.111, 5.191, 23.043], [5.574, 9.969, 16.936], [9.104, 1.308, 24.516], [0.348, 3.0, 18.941], [5.574, 5.481, 20.866], [5.587, 2.723, 20.582], [3.836, 8.316, 18.819], [3.603, 5.634, 16.24], [7.428, 2.899, 18.865], [9.091, 7.995, 20.668], [9.993, 6.163, 15.724], [7.318, 7.989, 15.571], [4.032, 3.57, 14.969], [0.94, 8.823, 15.882], [2.042, 7.386, 16.08], [7.351, 2.821, 16.543], [6.724, 9.96, 15.407], [1.917, 9.948, 17.04], [3.771, 1.536, 16.683], [1.35, 8.293, 12.768], [9.604, 9.896, 12.065], [9.222, 7.023, 12.11], [5.832, 3.871, 17.123], [5.613, 3.418, 13.986], [0.03, 8.415, 11.316], [8.442, 7.049, 16.799], [9.201, 4.062, 17.026]]}, "structure_after_r2SCAN": {"cell_angstrom": [10.5, 10.5, 30.0], "elements": "O Si O Si O O Si Si O Si O Si O O O O Si O O O O Si Si O O O Si O O O O O Si O O O O Si O O O O Si O O Si Si Si O O O Si O O Si O O O O O O Si Si O O O O O Si Si Si Si O O O O O Hf O Hf O Hf O O O O Hf O O O Hf O O O Hf Hf O O O O O Hf O O O Hf O O O O O Hf Hf Hf Hf Hf Hf O O Hf O O O O Hf Hf O Hf O O Hf O Hf O O O O Hf Hf Hf O O O O O O Sr O O O O O Te O Te Te O Sr O O O O Te Te Te O", "tags": "1100011110000011101010000110011010101000100101000000110010011111111111001212111211112212122112111112212212221221121221222122121222221111221212111111111111111111111111", "positions_angstrom": [[1.16, 9.877, 10.439], [9.51, 0.955, 11.538], [5.775, 4.204, 5.684], [0.482, 7.724, 6.328], [7.397, 4.171, 7.694], [2.771, 3.58, 10.041], [6.749, 1.136, 10.766], [2.97, 8.487, 12.437], [7.519, 3.97, 14.664], [7.151, 4.893, 6.247], [1.87, 5.605, 8.563], [2.647, 4.184, 8.573], [4.549, 8.046, 6.585], [10.038, 4.964, 7.559], [6.795, 2.416, 9.755], [7.565, 5.372, 10.469], [6.477, 6.49, 9.963], [0.224, 9.252, 5.783], [7.54, 7.739, 9.902], [6.677, 8.81, 7.698], [7.952, 1.294, 11.824], [1.114, 0.074, 6.236], [10.056, 5.0, 5.928], [2.691, 8.866, 8.488], [0.391, 0.531, 7.604], [3.8, 4.834, 12.032], [2.777, 3.661, 11.648], [0.072, 7.45, 7.903], [1.223, 1.496, 5.454], [10.155, 5.778, 10.034], [1.358, 4.077, 12.238], [8.544, 4.627, 5.423], [3.867, 0.78, 11.713], [0.797, 4.043, 5.447], [10.556, 3.722, 14.479], [3.434, 2.932, 5.739], [6.86, 10.261, 9.914], [5.918, 7.465, 7.216], [4.088, 4.281, 7.838], [10.306, 6.548, 5.445], [3.836, 7.324, 13.139], [8.363, 1.619, 7.789], [0.286, 5.98, 8.584], [9.297, 4.316, 12.114], [2.669, 10.062, 6.289], [4.721, 6.082, 12.505], [9.507, 0.617, 8.411], [7.537, 9.067, 9.044], [5.611, 6.534, 8.509], [2.092, 7.518, 6.276], [8.942, 9.605, 8.516], [4.738, 3.371, 6.641], [10.383, 1.934, 12.47], [9.745, 1.164, 9.938], [7.131, 2.637, 8.179], [1.788, 3.089, 7.701], [8.512, 0.267, 15.578], [5.706, 2.26, 7.412], [6.842, 6.506, 6.279], [5.651, 5.551, 13.686], [5.452, 1.059, 11.719], [10.486, 3.52, 12.896], [10.7, 4.662, 15.86], [5.425, 6.648, 11.157], [3.171, 2.164, 12.17], [3.537, 0.336, 10.181], [3.445, 10.046, 12.741], [3.182, 8.295, 10.849], [2.629, 9.518, 9.922], [9.016, 5.632, 11.226], [1.808, 2.898, 6.063], [3.081, 8.616, 6.923], [7.643, 5.414, 18.733], [2.393, 9.037, 24.284], [2.387, 2.802, 20.388], [5.893, 9.035, 24.28], [4.016, 3.03, 18.462], [0.693, 6.905, 20.191], [7.688, 0.096, 18.714], [4.144, 2.637, 23.847], [1.678, 4.478, 16.52], [4.104, 1.685, 20.157], [9.388, 0.217, 20.62], [4.154, 5.547, 18.488], [4.146, 4.107, 22.456], [7.645, 4.106, 22.465], [5.861, 4.218, 18.9], [2.402, 6.594, 24.229], [2.488, 8.016, 20.439], [0.643, 4.11, 22.468], [7.642, 2.633, 23.851], [0.754, 8.297, 18.724], [5.853, 0.227, 20.544], [9.392, 6.593, 24.236], [4.181, 6.905, 20.066], [0.626, 1.634, 20.171], [4.158, 0.362, 18.606], [9.941, 8.589, 16.656], [2.428, 5.486, 20.524], [2.397, 3.785, 24.276], [7.647, 1.38, 22.265], [5.823, 9.575, 18.762], [4.151, 6.635, 22.27], [0.635, 1.384, 22.27], [0.548, 5.545, 18.725], [5.896, 5.224, 22.753], [0.641, 9.355, 22.471], [7.646, 6.633, 22.274], [6.147, 1.799, 15.055], [4.142, 9.355, 22.464], [9.391, 3.784, 24.284], [9.419, 4.188, 19.032], [2.265, 4.226, 18.877], [4.144, 7.886, 23.857], [2.401, 9.479, 18.944], [0.643, 7.888, 23.864], [9.393, 5.225, 22.76], [2.417, 0.254, 20.578], [5.894, 1.341, 24.216], [7.643, 7.885, 23.861], [4.142, 1.38, 22.265], [0.578, 0.277, 18.704], [7.645, 9.352, 22.466], [5.894, 6.591, 24.23], [9.49, 9.466, 18.943], [0.642, 2.637, 23.854], [7.959, 8.065, 18.211], [5.894, 10.469, 22.747], [0.645, 6.636, 22.279], [9.391, 9.036, 24.288], [2.392, 10.472, 22.753], [5.89, 3.783, 24.277], [7.688, 6.843, 20.139], [6.022, 8.026, 20.102], [9.359, 2.738, 20.461], [9.388, 5.495, 20.648], [2.391, 1.345, 24.221], [9.391, 10.472, 22.754], [7.653, 1.535, 20.152], [2.396, 5.226, 22.754], [5.866, 9.966, 16.643], [9.389, 1.342, 24.228], [0.619, 3.023, 18.666], [5.842, 5.514, 20.574], [5.879, 2.755, 20.291], [4.112, 8.328, 18.522], [3.773, 5.753, 15.964], [7.721, 2.895, 18.563], [9.368, 8.031, 20.376], [10.247, 6.191, 15.468], [7.609, 8.052, 15.251], [4.232, 3.575, 14.835], [1.134, 9.001, 15.619], [2.228, 7.556, 15.621], [7.686, 2.887, 16.314], [6.968, 9.977, 15.088], [2.209, 10.001, 16.785], [4.006, 1.546, 16.44], [1.346, 8.273, 12.712], [9.596, 9.86, 12.015], [9.233, 6.996, 12.099], [6.183, 3.933, 16.854], [5.821, 3.43, 13.864], [0.027, 8.381, 11.285], [8.671, 7.092, 16.513], [9.421, 4.127, 16.815]]}, "run_times": ["melt and quench of 2 cells with the learned potential PET-MAD, 64 runs (166 atoms): 2,461 to 4,590 s each on 4 vCPUs (AMD EPYC, Intel Xeon).", "r²SCAN relaxation, 128 runs (166 atoms): 135 to 1,340 s each on 16 vCPUs (AMD EPYC, Intel Xeon).", "HSE06 single point, 3 runs (166 atoms): 553 to 999 s each on 16 vCPUs (AMD EPYC, Intel Xeon)."]}